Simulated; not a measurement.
{"property": "migration barrier, by several methods", "host": "HfSiO4", "host_structure": "zircon-type", "defect": "interstitial H", "charge": 1, "unpaired_electrons": 0, "definition": "The highest point of the lowest path that was found on which the guest can travel without end in at least one direction, counted from the defect's lowest form (a form is a relaxed local minimum), at a fixed charge and spin. As for diffusion in equilibrium, the path needn't pass through that form, though a guest that starts there has to get out of it first. The guest may take a host atom's site while that atom stays beside it (within 3.3 Å for the lowest form, unless the path has a lower one, and about 4.7 Å on the way, or 0.3 Å more in the larger cell). It leaves out the energy to form the defect, and any trapping at others. That path is r²SCAN's, for travel along [0 0 1]. A rough first look in r²SCAN tried the charges +1 and −1. This one was taken as the lowest of those over part of the gap. It needn't be the stable one at a given Fermi level.", "in_every_method": "The structures are r²SCAN's, in fixed supercells on the host's r²SCAN lattice, and the other methods' values are at those. A method shares the doubts of those that it builds on. There is no zero-point, thermal or spin–orbit term, and the two functionals have no added dispersion term. The values are for supercells with no spin polarisation, and a state with opposite moments on two parts of the defect can be lower. A charged cell has a uniform background, and no correction, which would nearly cancel in a barrier.", "check_against_measurements": "The only measured barriers of interstitials in oxides were of H, Li and He in TiO₂, SnO₂ and In₂O₃. The methods agreed far better with each other than with those. The search can miss a lower form or path, which no later method would mend, and a measured barrier can include trapping or be along a harder direction.", "methods": [{"method": "r²SCAN", "program": "dft", "how": "Plane-wave PAW DFT, on the host's r²SCAN lattice, with the supercell fixed and all atoms free. Forms were relaxed from many starts and joined by climbing-image elastic bands, in r²SCAN at 420 eV, in 96 sites with one mean-value k-point. The search then went on from its low forms and hops in 324 sites with the Γ point. In all it took 62 relaxations and 44 bands in r²SCAN. r²SCAN's barrier is from single points on the deciding structures, at 520 eV with one mean-value k-point. Those runs were made earlier, and aren't among the times below.", "known_error": "It missed 5 measured barriers in oxides by 0.42 eV on average (at worst 1.16 too low).", "barrier_eV": 0.38}, {"method": "HSE06", "program": "dft", "how": "r²SCAN's value, plus the change from r²SCAN to HSE06 in self-consistent single points, in 96 sites at 520 eV with one mean-value k-point.", "known_error": "It missed 5 measured barriers in oxides by 0.44 eV on average (at worst 1.17 too low).", "barrier_eV": 0.39}, {"method": "RPA+ on r²SCAN's orbitals", "program": "dft", "how": "r²SCAN's value, plus the change from r²SCAN to exact exchange with random-phase correlation and a local short-range correction, evaluated once on r²SCAN's orbitals. That is for the whole cell of 96 sites at 500 eV, without the cores' correlation, at the one k-point (½, ½, 0).", "known_error": "It missed 5 measured barriers in oxides by 0.47 eV on average (at worst 1.16 too low). Another k-point moved its change by up to 0.24 eV in a test with a small gap, and by 0.03 or less in four others.", "barrier_eV": 0.47, "each_run_with_its_scf": ["30.1 minutes on 32 vCPUs, with 26 GiB", "31.6 minutes on 32 vCPUs, with 26 GiB"]}, {"method": "RPA+ on HSE06's orbitals", "program": "dft", "how": "HSE06's value, plus the change from HSE06 to exact exchange with random-phase correlation and a local short-range correction, evaluated once on HSE06's orbitals. That is for the whole cell of 96 sites at 500 eV, without the cores' correlation, at the one k-point (½, ½, 0).", "known_error": "It missed 5 measured barriers in oxides by 0.47 eV on average (at worst 1.16 too low). Other k-points moved its change by up to 0.05 eV in five hops in Si and Ge.", "barrier_eV": 0.46, "each_run_with_its_scf": ["45.5 minutes on 32 vCPUs, with 40 GiB", "39.5 minutes on 32 vCPUs, with 40 GiB"]}, {"method": "CCSD(T) embedded in RPA+", "program": "dft", "how": "The value in RPA+ on HSE06's orbitals, plus the change when coupled cluster with singles, doubles and perturbative triples replaces it for 62 electrons on and around 1 H, 5 O, 2 Si and 1 Hf, in the same cell and at the same k-point. It keeps about 8 to 11 virtual natural orbitals for each occupied one, with an MP2 correction for more. The rest of the crystal stays in RPA+.", "known_error": "It missed 5 measured barriers in oxides by 0.46 eV on average (at worst 1.13 too low). A larger region or more virtual orbitals moved it by up to 0.03 eV in five simple closed-shell hops.", "barrier_eV": 0.46, "each_run_with_its_scf_and_rpa": ["90.9 minutes on 32 vCPUs, with 40 GiB", "91.6 minutes on 32 vCPUs, with 40 GiB"]}], "warnings_in_those_runs": {"correlation_precision": "With these settings, the correlated method runs partly below double precision."}, "structures": {"about": "r²SCAN's places in the smaller cell, in Å, of the atoms near the change, at the minimum and then at the saddle, where like atoms are paired by nearness. The saddle needn't lie beside the minimum, so the arrows needn't show a single hop, and an atom's periodic image may be nearer to the guest than the place that is shown. A star marks CCSD(T)'s region.", "unit_cell_ang": [[6.582, 0.0, 0.0], [0.0, 6.582, 0.0], [0.0, 0.0, 5.971]], "supercell_ang": [[-6.582, 6.582, 5.971], [6.582, -6.582, 5.971], [6.582, 6.582, -5.971]], "atoms": ["H* 0.00 0.00 0.00 → -0.46 0.01 -0.76", "O* -0.12 0.98 -0.08 → -0.15 1.06 -0.19", "O* -1.39 -0.78 -1.71 → -1.15 -0.68 -1.48", "O* -0.14 -1.84 0.42 → -0.13 -2.06 0.49", "Si* -1.47 1.28 0.93 → -1.41 1.27 0.89", "Hf* -1.39 1.28 -2.19 → -1.42 1.40 -2.20", "Si* -1.38 -2.00 -0.64 → -1.34 -2.05 -0.58", "O* 1.95 -0.76 -1.05 → 1.92 -0.78 -1.04", "O* 1.99 0.07 1.28 → 1.96 0.07 1.29", "O -1.47 0.07 1.98 → -1.42 0.06 1.95", "O 0.72 1.29 -2.49 → 0.70 1.32 -2.52", "Hf 2.07 1.32 -0.63 → 2.00 1.30 -0.63", "O -2.55 1.32 -0.24 → -2.57 1.35 -0.23", "Hf 1.97 -2.01 0.87 → 1.95 -2.00 0.88", "O -2.57 -2.03 0.46 → -2.57 -2.03 0.45"]}, "run_times": ["r²SCAN single point, in the DFT code, 2 runs (97 atoms): 10 to 11 s each on 16 vCPUs (AMD EPYC).", "HSE06 single point, in the DFT code, 2 runs (97 atoms): 48 to 54 s each on 16 vCPUs (AMD EPYC).", "RPA+ single point on r²SCAN's orbitals, in the DFT code, 2 runs (97 atoms): 1,811 to 1,898 s each on 32 vCPUs (AMD EPYC).", "RPA+ single point on HSE06's orbitals, in the DFT code, 2 runs (97 atoms): 2,372 to 2,733 s each on 32 vCPUs (AMD EPYC).", "CCSD(T) within RPA+ single point on HSE06's orbitals, in the DFT code, 2 runs (97 atoms): 5,454 to 5,496 s each on 32 vCPUs (AMD EPYC)."]}